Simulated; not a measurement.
{"formula": "Mg2Ag2Zn", "space_group": "C2/m", "property": "orbital make-up of the electronic states", "method": {"name": "r²SCAN, with Löwdin's projections of the states", "program": "our DFT code", "known_error": "In our tests on 61 crystals, our DFT code and VASP agreed within 0.05 eV on a centre and 1 point on a share nine times in ten, but another choice of orbitals often changes a share by 10 to 60% of itself, and typically moves a centre by 0.1 eV, or by 0.3 for an early metal's d and 0.7 for a metal's p."}, "notes": ["Our DFT code projects the states on free atoms' orbitals, made orthogonal by Löwdin's method, and our own script averages over energy, so counts and shares are approximate.", "A shell's centre is the mean energy of the middle 80% of its filled states, over all its element's atoms, and its marks are the means around their 10% and 90% points. Its count includes its share of the bonds, so a formally empty shell has one too.", "In our tests against measurement (in arXiv:1505.05245 and arXiv:2007.11150), r²SCAN put the d states of Zn and Cd 1.6 to 3.2 eV too high.", "Energies are from the Fermi level, and states are counted down to −12 eV, or −17 for Zn 3d. A shell may have gaps between its marks, so its centre is a mean and needn't be a level. Weight in a distant band can pull a mark far out, and the centre too.", "Densities of states are of both spins, and are converged to about 5%, except beside narrow peaks and in dips. Those at the Fermi level are averaged over about 0.1 eV, so beside a steep edge they take in its tail."], "caution": "Some of these results are doubtful; see the notes after them.", "values": {"filled_shells": {"Ag 4d": {"electrons_per_atom": 9.9, "centre_eV": -5.39, "lower_mark_eV": -6.3, "upper_mark_eV": -4.5}, "Zn 3d": {"electrons_per_atom": 10.0, "centre_eV": -7.69, "lower_mark_eV": -7.8, "upper_mark_eV": -7.3}}, "states_at_the_fermi_level_per_eV_per_atom": 0.27, "mean_states_per_eV_per_atom_in_ranges_from_the_fermi_level": {"−1.5 to 0 eV": 0.29, "−0.3 to 0 eV": 0.27, "0 to 0.3 eV": 0.25, "0 to 1.5 eV": 0.25}, "shares_at_the_fermi_level_percent": {"Ag 4d": 4, "the rest": 95}, "states_at_the_fermi_level_per_eV_per_atom_of_its_element": {"Ag 4d": 0.029, "Zn 3d": 0.004}}, "structure": {"cell": {"a": 9.881, "b": 4.562, "c": 8.16, "beta": 106.89}, "sites": [["Mg", "4i", 0.0512, 0, 0.3514], ["Mg", "4i", 0.1627, 0, 0.0481], ["Ag", "4i", 0.3501, 0, 0.4332], ["Ag", "4i", 0.464, 0, 0.1503], ["Zn", "4i", 0.2542, 0, 0.7259]], "relaxed_in": "r²SCAN", "starting_structure": "a calculated one from the Alexandria database"}, "ground_state": {"method": "r²SCAN", "program": "our DFT code", "energy_above_hull_meV_per_atom": 75, "magnetic_order": "none"}, "notes_on_the_results": {"notes": ["Within 1.5 eV of the Fermi level the density of states, per eV and atom and averaged over about 0.1 eV, is highest (0.33) at −1.35 eV. Within 1.5 eV of the Fermi level it is lowest (0.22) at +0.75 eV.", "The rest of the states lies in shells that aren't named, such as most elements' outer s, or in no orbital, as between the atoms. At the Fermi level it is so large that the named shells are a poor description. Most metals' empty p shells aren't projected on, so their neighbours' counts and shares take in part of that weight."]}, "run_times": {"this_property": ["Our DFT code, r²SCAN single point with density of states (10 atoms, 405 k-points, 2,304-point k-mesh for the density of states): 38 s on 16 vCPUs (AMD EPYC)."]}}